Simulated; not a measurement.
{"reaction": "P(OMe)3 → PH(OMe)2 + HCHO", "what": "β-Hydride elimination from OMe in trimethoxyphosphine, in the gas", "ligands": {"OMe": "methoxo"}, "about": "Each species is calculated as one uncharged molecule in vacuum, in its lowest form found, whatever its form in a real solid, liquid or vapour. Molecules are chosen to fill series, and some have never been made.", "series": ["β-Hydride elimination from OMe in M(OMe)3, in the gas", "β-Hydride elimination from X in PX3, in the gas"], "method": {"program": "The DFT code, in Gaussian basis sets, with all electrons and scalar relativity (X2C).", "structures": "Shapes, conformers and spins were searched with the learned potential OrbMol-v2. The lowest few of each spin were then relaxed in PBE0-D3(BJ), which also gave the harmonic vibrations. That used x2c-TZVPPall on C and H, and the energies' basis on other atoms.", "energies": "Single points on those structures, each with a search for lower electronic states, in x2c-TZVPPall (quadruple zeta from K on) with added diffuse functions, and with no counterpoise correction. Open shells are unrestricted, and so is a singlet where that lowers it. Each species has the spin that is lowest in ωB97M-V, which is the main method. ωB97M(2) is a double hybrid.", "CCSD(T)": "On restricted Hartree–Fock orbitals, in x2c-TZVPPall, plus MP2's change on going to x2c-QZVPPall with added diffuse functions. Hf to Hg instead have cc-pwCVTZ-PP and cc-pwCVQZ-PP, with core potentials. The valence is correlated, with any shells just under it, and the rest is frozen. It isn't extrapolated to a complete basis.", "thermal_terms": "An ideal gas at 1 bar, of rigid rotors with PBE0-D3(BJ)'s unscaled harmonic vibrations. The entropy of modes under about 100 cm⁻¹ is damped by Grimme's formula. Only one conformer counts, so entropies and free energies of floppy molecules are rough. All the methods share these terms, and the spin–orbit shift.", "charges_and_bond_orders": "Intrinsic charges and spin populations come from the DFT code's own form of intrinsic atomic orbitals, and bond orders are Wiberg–Mayer indices in similar orbitals.", "spin_orbit_coupling": "Only degenerate radicals' first-order lowering is counted, from their PBE0 orbitals, or for a free atom from the DFT code's built-in PBE atom."}, "check_against_measurements": "This kind of step is unchecked, as the check had no such case. On 16 measured enthalpies of reductive elimination (of H2, CH4, SiH4 or a halogen, mostly from groups 13 and 14), ωB97M-V is off by a mean of 11 kJ/mol (3.7%), and passes the marks that were set beforehand.", "check_of_the_search": "Of 139 random reactions that were searched again, with 2.5 times the effort and other random starts, 0 of 263 species and 2 of 32 saddles came out over 4 kJ/mol lower. The largest fall in a barrier was 41 kJ/mol (13%). The reaction enthalpies moved by a mean of 0.1 kJ/mol (0.04%). That leaves out 1 whose repeat hadn't ended.", "products_less_reactants": {"enthalpy_at_298_K_kJ_per_mol": {"ωB97M-V": 161.3, "PBE0-D3(BJ)": 163.8, "r²SCAN-D4": 165.0, "ωB97M(2)": 158.3, "CCSD(T)": 155.9}, "agreement": "The 5 values agree on its sign. They span 9 kJ/mol, or 6% of ωB97M-V's.", "its_parts_kJ_per_mol": {"ωB97M-V electronic energy": 178.0, "spin–orbit shift": 0.0, "PBE0-D3(BJ) zero-point energy": -19.1, "heating to 298 K": 2.3}, "PBE0-D3(BJ)_entropy_at_298_K_J_per_mol_K": 159, "ωB97M-V_Gibbs_energy_at_1_bar_kJ_per_mol": {"298 K": 114, "500 K": 81, "700 K": 48}, "D3(BJ)_dispersion's_part_of_PBE0's_value_kJ_per_mol": 7.6}, "barrier": {"path": "One step, in the reactant's spin, in which a hydrogen moves from the ligand's β carbon to the centre, through a four-membered ring. No other mechanism was searched, and one may be faster.", "search": "It's the lowest found in 32 tries with the learned potential OrbMol-v2, refined in PBE0-D3(BJ). Only the potential's own saddle, which lies close by, was followed downhill to both sides.", "check_against_measurements": "This reaction counts as unchecked, as the check had too few cases like it. A check on 9 measured activation energies (of β-hydride elimination from alkyls of B, Al and Ga, and of the decay of SiH4, Si2H6 and GeH4) missed its marks, as only 5 gave a saddle in PBE0. With ωB97M-V added for such saddles, 9 of the same cases give one, and ωB97M-V is off by a mean of 10 kJ/mol (6.3%), and most on Si2H6, whose saddle lies under its products. Its changes between like molecules are 83% off, and too few are clear for a verdict.", "from_the_separate_reactants_to_the_saddle_without_tunnelling": {"enthalpy_at_298_K_kJ_per_mol": {"ωB97M-V": 270.4, "PBE0-D3(BJ)": 256.1, "r²SCAN-D4": 245.2, "ωB97M(2)": 273.6, "CCSD(T)": 277.0}, "agreement": "The 5 values agree on its sign. They span 32 kJ/mol, or 12% of ωB97M-V's.", "its_parts_kJ_per_mol": {"ωB97M-V electronic energy": 286.0, "spin–orbit shift": 0.0, "PBE0-D3(BJ) zero-point energy": -13.5, "heating to 298 K": -2.1}, "PBE0-D3(BJ)_entropy_at_298_K_J_per_mol_K": -17, "ωB97M-V_Gibbs_energy_at_1_bar_kJ_per_mol": {"298 K": 276, "500 K": 278, "700 K": 279}, "D3(BJ)_dispersion's_part_of_PBE0's_value_kJ_per_mol": -1.2}, "saddle_in_PBE0-D3(BJ)": {"imaginary_wavenumber_cm⁻¹": 429, "breaking": [{"bond": "C–H", "length_Å": 1.286, "order": 0.53}, {"bond": "P–O", "length_Å": 2.105, "order": 0.3}], "forming": [{"bond": "P–H", "length_Å": 1.714, "order": 0.31}], "moving_hydrogen's_intrinsic_charge_e": 0.02, "centre's_intrinsic_charge_e": 1.22, "atoms_Å": "P 0.000 0.000 0.000; C -1.632 2.105 -0.711; O -0.590 1.517 0.052; H -2.581 1.605 -0.518; H -1.413 2.041 -1.778; H -1.698 3.151 -0.416; C 1.583 -0.899 -1.481; O 1.096 -1.704 -0.573; H 2.666 -0.698 -1.473; H 1.181 -0.961 -2.508; H 1.189 0.292 -1.199; C -1.519 -1.925 -1.106; O -1.233 -0.550 -0.873; H -1.306 -2.530 -0.227; H -2.580 -1.970 -1.349; H -0.926 -2.301 -1.937"}}, "rates": {"method": "Transition-state theory for this one path, with no tunnelling or recrossing. It's capped where the step or its reverse would outrun the collisions of hard spheres 5 Å across. It's the forward rate alone, in the high-pressure limit, so a small molecule at a reactor's pressure can be far slower, and a surface far faster. The rates aren't checked against measurements, and an error of 10 kJ/mol changes one 8-fold at 300 °C. The methods share their entropies, whose error can be tenfold too, and isn't in the spread.", "200 °C": {"log10_of_the_rate_per_s": {"ωB97M-V": -17.6, "PBE0-D3(BJ)": -16.0, "r²SCAN-D4": -14.8, "ωB97M(2)": -18.0, "CCSD(T)": -18.4}, "spread_across_methods_in_powers_of_ten": 3.5, "in_ωB97M-V": {"set_by": "the saddle", "ΔH_kJ_per_mol": 270, "log10_of_the_prefactor_of_exp(−ΔH/RT)_per_s": 12.2}}, "300 °C": {"log10_of_the_rate_per_s": {"ωB97M-V": -12.3, "PBE0-D3(BJ)": -11.0, "r²SCAN-D4": -10.0, "ωB97M(2)": -12.6, "CCSD(T)": -12.9}, "spread_across_methods_in_powers_of_ten": 2.9, "in_ωB97M-V": {"set_by": "the saddle", "ΔH_kJ_per_mol": 270, "log10_of_the_prefactor_of_exp(−ΔH/RT)_per_s": 12.3}}, "400 °C": {"log10_of_the_rate_per_s": {"ωB97M-V": -8.5, "PBE0-D3(BJ)": -7.4, "r²SCAN-D4": -6.6, "ωB97M(2)": -8.8, "CCSD(T)": -9.0}, "spread_across_methods_in_powers_of_ten": 2.5, "in_ωB97M-V": {"set_by": "the saddle", "ΔH_kJ_per_mol": 269, "log10_of_the_prefactor_of_exp(−ΔH/RT)_per_s": 12.4}}}, "species": [{"species": "P(OMe)3", "name": "trimethoxyphosphine", "formula": "C3H9O3P", "spin": "singlet", "starts_relaxed": {"by the learned potential": 32, "by DFT, until clearly higher": 2}, "in_PBE0-D3(BJ)": {"bonds_to_the_centre": [{"ligand": "OMe", "count": 1, "distances_Å": {"P–O": 1.628}, "bond_order": 0.81, "relaxed_force_constant_N_per_m": 430, "ligand's_intrinsic_charge_e": -0.42}, {"ligand": "OMe", "count": 1, "distances_Å": {"P–O": 1.608}, "bond_order": 0.87, "relaxed_force_constant_N_per_m": 458, "ligand's_intrinsic_charge_e": -0.4}, {"ligand": "OMe", "count": 1, "distances_Å": {"P–O": 1.643}, "bond_order": 0.79, "relaxed_force_constant_N_per_m": 392, "ligand's_intrinsic_charge_e": -0.43}], "angles_degrees": {"O–P–O": [96, 98, 103]}, "centre's_charge_e": {"intrinsic": 1.25, "Bader": 2.3}, "dipole_moment_D": 1.55, "highest_filled_level_eV": -6.97, "orbital_gap_eV": 6.83, "zero_point_energy_kJ_per_mol": 338.4, "entropy_at_298_K_J_per_mol_K": 412, "strongest_harmonic_infrared_bands_[cm⁻¹,km/mol]": [[746, 156], [778, 125], [1081, 302], [1094, 295], [3026, 112]], "atoms_Å": "P 0.000 0.000 0.000; C -2.165 0.861 1.159; O -1.563 0.453 -0.055; H -3.244 0.828 1.016; H -1.863 1.879 1.416; H -1.895 0.192 1.983; C -0.237 0.546 -2.594; O 0.204 -0.330 -1.561; H 0.044 1.577 -2.376; H -1.319 0.483 -2.706; H 0.248 0.220 -3.513; C 1.998 1.616 0.467; O 0.620 1.513 0.155; H 2.330 0.784 1.096; H 2.150 2.550 1.007; H 2.601 1.628 -0.444"}}, {"species": "PH(OMe)2", "name": "dimethoxyphosphine", "formula": "C2H7O2P", "spin": "singlet", "starts_relaxed": {"by the learned potential": 32, "by DFT, until clearly higher": 2}, "in_PBE0-D3(BJ)": {"bonds_to_the_centre": [{"ligand": "H", "count": 1, "distances_Å": {"P–H": 1.431}, "bond_order": 0.92, "relaxed_force_constant_N_per_m": 304, "ligand's_intrinsic_charge_e": -0.07}, {"ligand": "OMe", "count": 1, "distances_Å": {"P–O": 1.626}, "bond_order": 0.86, "relaxed_force_constant_N_per_m": 435, "ligand's_intrinsic_charge_e": -0.4}, {"ligand": "OMe", "count": 1, "distances_Å": {"P–O": 1.64}, "bond_order": 0.83, "relaxed_force_constant_N_per_m": 418, "ligand's_intrinsic_charge_e": -0.41}], "angles_degrees": {"H–P–O": [92, 98], "O–P–O": [105]}, "centre's_charge_e": {"intrinsic": 0.88, "Bader": 2.07}, "dipole_moment_D": 1.4, "highest_filled_level_eV": -7.03, "orbital_gap_eV": 6.85, "zero_point_energy_kJ_per_mol": 249.3, "entropy_at_298_K_J_per_mol_K": 352, "strongest_harmonic_infrared_bands_[cm⁻¹,km/mol]": [[769, 141], [1096, 207], [1132, 147], [2304, 125], [3027, 91]], "atoms_Å": "P 0.000 0.000 0.000; H -0.271 -1.251 -0.640; C -0.842 -1.518 1.998; O 0.074 -0.541 1.532; H -1.862 -1.126 2.002; H -0.808 -2.409 1.363; H -0.551 -1.784 3.013; C -1.824 1.864 0.090; O -1.548 0.505 -0.201; H -2.674 2.169 -0.520; H -0.966 2.502 -0.143; H -2.079 1.989 1.146"}}, {"species": "HCHO", "name": "formaldehyde", "formula": "CH2O", "smiles": "C=O", "spin": "singlet"}], "run_times": ["search over shapes, conformers and spins, with the learned potential OrbMol-v2, 3 runs (4 to 16 atoms): 12 to 45 s each on 4 vCPUs (AMD EPYC, Intel Xeon).", "PBE0-D3(BJ) relaxations and vibrations, in the DFT code (16 atoms): 47 s on 8 vCPUs (AMD EPYC).", "single points in four functionals, with PBE0's charges and bond orders, in the DFT code, 2 runs (16 atoms): 37 to 67 s each on 8 vCPUs (AMD EPYC).", "PBE0-D3(BJ) relaxations and vibrations, in the DFT code, 2 runs (4 to 12 atoms): 8 to 94 s each on 4 vCPUs (AMD EPYC).", "single points in four functionals, with PBE0's charges and bond orders, in the DFT code, 2 runs (4 to 12 atoms): 11 to 77 s each on 4 vCPUs (AMD EPYC).", "CCSD(T) in a triple-zeta basis, and MP2 in a quadruple-zeta one, in the DFT code, 3 runs (12 to 16 atoms): 33 to 122 s each on 16 vCPUs (AMD EPYC).", "CCSD(T) in a triple-zeta basis, and MP2 in a quadruple-zeta one, in the DFT code (4 atoms): 4 s on 4 vCPUs (AMD EPYC).", "search for the saddle point, with the learned potential OrbMol-v2 (16 atoms): 288 s on 4 vCPUs (AMD EPYC).", "PBE0-D3(BJ) saddle search and vibrations, in the DFT code (16 atoms): 81 s on 8 vCPUs (AMD EPYC)."]}